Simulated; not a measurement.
{"formula": "AlPaGeO6", "space_group": "P-31c", "property": "Bader charges", "method": {"name": "r²SCAN, with Bader's analysis of the density", "program": "our DFT code", "known_error": "In our tests on over 100 crystals, our DFT code's and VASP's mean charges of an element differed by 0.01 e in the median, and by about 0.3 e at most, in perchlorates, where our DFT code's match a calculation with all the electrons."}, "notes": ["A Bader charge is not an oxidation state: in a salt it's usually smaller, and in an alloy it also counts how the atoms share the space.", "Our own script averages the atoms' charges, and gives any maximum of the density on a bond between two like atoms of a non-metal or metalloid to those atoms.", "The values leave out spin–orbit coupling.", "The remaining notes are on the crystal's structure and ground state.", "Few compounds of Pa have been made, so a missing competing phase is likelier than usual.", "Where empty 5f levels set the gap, that in r²SCAN can be far narrower than a hybrid functional's, and we haven't tested it against measurement.", "With spin–orbit coupling a gap in r²SCAN is usually too narrow, so it needn't be nearer the real one than the gap without."], "values": {"mean_charges_e": {"Al": 2.59, "Pa": 3.1, "Ge": 2.56, "O": -1.38}, "mean_basin_volumes_Å3": {"Al": 3.1, "Pa": 15.6, "Ge": 5.9, "O": 12.4}}, "structure": {"cell": {"a": 4.904, "c": 9.528}, "sites": [["Al", "2c", "1/3", "2/3", 0.25], ["Pa", "2b", 0, 0, 0], ["Ge", "2d", "2/3", "1/3", 0.25], ["O", "12i", 0.0016, 0.3588, 0.6401]], "relaxed_in": "r²SCAN", "starting_structure": "a calculated one from the Alexandria database"}, "ground_state": {"method": "r²SCAN", "program": "our DFT code", "energy_above_hull_meV_per_atom": 6, "magnetic_order": "none"}, "run_times": {"this_property": ["Our DFT code, r²SCAN single point with Bader charges (18 atoms, 256 k-points): 35 s on 4 vCPUs (Intel Xeon)."]}}